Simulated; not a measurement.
{"formula": "Sr3TiO5", "space_group": "I4/mcm", "property": "spin–orbit splittings at the band edges", "method": {"name": "r²SCAN with spin–orbit coupling", "program": "dft", "known_error": "In our tests on 11 semiconductors with no atom heavier than tellurium, r²SCAN's split-off energies were typically 5% under the measured ones (in Carrier and Wei, arXiv:cond-mat/0403409), while its gaps are usually too narrow, and its spin splittings have had only one test against measurement (Sakano et al., arXiv:1205.3005)."}, "notes": ["The bands, and so the gap, were made self-consistent with spin–orbit coupling, with no atom moved.", "The crystal has an inversion, which with time reversal keeps every level twofold, so no band's spins are split.", "Coordinates of k are in the reciprocal axes of the conventional cell.", "The remaining notes are on the crystal's structure and ground state.", "In a wide-gap oxide of Ti, V, Nb, Ta, Mo or W, the gap in r²SCAN is typically 0 to 15% below the measured edge of absorption, by our tests."], "structure": {"cell": {"a": 6.897, "c": 11.448}, "sites": [["Sr", "4a", 0, 0, 0.25], ["Sr", "8h", 0.1791, 0.6791, 0], ["Ti", "4b", 0, 0.5, 0.25], ["O", "4c", 0, 0, 0], ["O", "16l", 0.1453, 0.6453, 0.3474]], "relaxed_in": "r²SCAN", "starting_structure": "a calculated one from the Alexandria database"}, "values": {"r²SCAN_gap_without_the_coupling_eV": 3.47, "r²SCAN_gap_with_the_coupling_eV": 3.47, "valence_top_at": "zone-boundary point k = (0, 0, 1)", "conduction_bottom_at": "zone-boundary point k = (0.5, 0.5, 0)", "valence_spin_splitting_meV": 0, "valence_spin_splitting_coefficient_α_eV_Å": 0, "conduction_spin_splitting_meV": 0, "conduction_spin_splitting_coefficient_α_eV_Å": 0}, "ground_state": {"method": "r²SCAN", "program": "dft", "energy_above_hull_meV_per_atom": 64, "magnetic_order": "none"}, "notes_on_the_results": {"notes": ["Without the coupling, the valence edge at the zone-boundary point k = (0, 0, 1) has three levels within 139 meV. With it, the second pair of levels there lies 3.4 meV lower than the first, and the third 140 meV lower. The closest fit to one threefold level has a split-off energy of 5.1 meV. That doesn't count as a value, since unrelated levels can fit so small an energy by chance.", "Without the coupling, the conduction edge isn't a threefold level that lies clear of the other bands, so it gets no split-off energy."]}, "run_times": {"this_property": ["r²SCAN+SOC single point with band energies (18 atoms, 32 k-points, with a search for the band edges over many further k-points): 17 s on 16 vCPUs (AMD EPYC)."]}}